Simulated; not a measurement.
{"formula": "Cu2As2O7", "space_group": "C2/c", "property": "band gap", "method": {"name": "HSE06, without phonons or spin–orbit coupling", "program": "dft", "known_error": "In our tests on nine magnetic oxides of copper, HSE06's gap was always wider than the measured one, by 1.4 eV on average."}, "notes": ["Whether the gap is direct is judged in the zone of the magnetic cell, which is twice as large as the crystal's primitive cell and folds its bands.", "Excitations within a partly filled d shell can absorb light far below this gap.", "The remaining notes are on the crystal's structure and ground state.", "r²SCAN can choose the wrong magnetic order, or give one to a crystal that really has none."], "structure": {"cell": {"a": 7.385, "b": 8.224, "c": 9.829, "beta": 112.04}, "sites": [["Cu", "8f", 0.0333, 0.1836, 0.49], ["As", "8f", 0.1945, 0.4854, 0.7062], ["O", "4e", 0, 0.5849, 0.25], ["O", "8f", 0.1136, -0.0001, 0.6306], ["O", "8f", 0.1575, 0.3413, 0.1151], ["O", "8f", 0.2322, 0.3312, 0.6086]], "relaxed_in": "r²SCAN", "starting_structure": "a measured one from the Crystallography Open Database"}, "values": {"band_gap_eV": 4.2, "gap_type": "indirect", "least_direct_gap_eV": 4.24, "sizes_of_the_largest_moments_within_atomic_spheres_μB": {"Cu": 0.78}}, "ground_state": {"method": "r²SCAN", "program": "dft", "energy_above_hull_meV_per_atom": 1, "band_gap_eV": 1.41, "magnetic_order": "antiferromagnetic"}, "run_times": {"this_property": ["HSE06 single point (44 atoms, 20 k-points, spin-polarised): 85 s on 32 vCPUs (Intel Xeon)."]}}